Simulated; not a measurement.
{"formula": "LaNi2Cu4", "space_group": "I4/mmm", "property": "Bader charges", "method": {"name": "r²SCAN, with Bader's analysis of the density", "program": "our DFT code", "known_error": "In our tests on over 100 crystals, our DFT code's and VASP's mean charges of an element differed by 0.01 e in the median, and by about 0.3 e at most, in perchlorates, where our DFT code's match a calculation with all the electrons."}, "notes": ["A Bader charge is not an oxidation state: in a salt it's usually smaller, and in an alloy it also counts how the atoms share the space.", "Our own script averages the atoms' charges, and gives any maximum of the density on a bond between two like atoms of a non-metal or metalloid to those atoms.", "Electrons between the atoms, as in an electride, count as an atom's unless the density has a maximum there."], "structure": {"cell": {"a": 6.325, "c": 4.923}, "sites": [["La", "2a", 0, 0, 0], ["Ni", "4d", 0, 0.5, 0.25], ["Cu", "8h", 0.3065, 0.3065, 0]], "relaxed_in": "r²SCAN", "starting_structure": "a calculated one from the Alexandria database"}, "values": {"mean_charges_e": {"La": 1.39, "Ni": -0.21, "Cu": -0.25}, "mean_basin_volumes_Å3": {"La": 18.7, "Ni": 13.3, "Cu": 13.3}}, "ground_state": {"method": "r²SCAN", "program": "our DFT code", "energy_above_hull_meV_per_atom": 102, "magnetic_order": "none"}, "run_times": {"this_property": ["Our DFT code, r²SCAN single point with Bader charges (7 atoms, 864 k-points): 34 s on 4 vCPUs (Intel Xeon)."]}}